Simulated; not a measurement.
{"series": "Guests making the same hops into vacancies of amorphous Ti₃₈B₂₅N₃₇, in which only the guest changes", "guest": "Ti", "host": "amorphous Ti₃₈B₂₅N₃₇", "what": "One Ti atom on a site of Ti, hopping into a vacancy of that site's element beside it. A real glass needn't diffuse by vacancies, which can close up, above all when it's warm.", "method": "Plane-wave PAW DFT in our DFT code, in neutral cells at the host's own lattice, with a Gaussian smearing of 0.1 eV and no vibrational terms. r²SCAN relaxed the atoms to about 0.025 eV/Å, and ran climbing-image elastic bands to 0.06, at the one k-point (¼, ¼, ¼) and without the program's default test that a top has only one unstable direction. Its energies are single points with a search for lower electronic states, on a shifted 2×2×2 mesh, with a smooth cutoff centred on 510 eV, and are extrapolated to no smearing. PBEsol and RPBE have the same structures, scaled to the host's volume in that functional, with no relaxation or search of their own, so a very low barrier can come out negative. They start from r²SCAN's state, or for a foreign guest from V to Ni afresh, with a moment on it.", "search": "The learned potential PET-MAD-S 1.6 tried 24 random vacancies, each with up to three of its nearest like atoms. 24 stayed open at both ends of a hop with a barrier, and each took its easiest such hop. r²SCAN ran 12 of them for the host's own atom, and these are among those that it confirmed. So they aren't a fair sample of all its sites, and probably favour that atom over a guest. A guest starts from that atom's band. The potential also relaxed three bowed paths for it, and r²SCAN ran the lowest that went another way, if that was about as low. Other neighbours' hops, and the vacancy's way back round the guest, weren't tried.", "definitions": "The substitution energy is that of exchanging a host atom for the guest, with both elements as reservoirs. It and the binding count from any lower state to which the host relaxed once its atom was put back (host_settled_by_eV). A vacancy's formation energy is against its own element too. The binding is positive where the guest makes the vacancy cheaper to form. The barrier is the path's top over its start. The activation over the host's own atom is the guest's barrier, less that atom's on the same hop and less the binding. An element's reference is its crystal, relaxed in each functional: hexagonal close-packed Ti. A rate is (kT/h) exp(−barrier/kT), with that prefactor assumed, for a guest that is already at the start. It ignores the hop back, and so is no rate of diffusion. Neighbours lie within 0.45 Å of the sum of the two covalent radii. Charges and volumes are Bader's, and are null where the program warned of unstable basins at or beside the guest, and for Be, whose charges proved erratic. Moments are Hirshfeld's, and in a host that is otherwise no magnet a small one on the cell alone may be an artefact. atoms_near lists those within 3.6 Å of the guest, by their x, y and z from it in Å. band is at the one k-point, and gives each image's distance of the guest from its start in Å, and its energy in eV. Of the other bands, an unfinished one was usually stopped as too high, so its top is no saddle, and one to no well ends under 0.05 eV below its top. band's_warnings are the program's own codes. estimated_change_at_a_relaxed_volume_eV comes from the pressures and the bulk modulus, and isn't included in any value.", "lab_check": "This sort of host hasn't been checked. In metallic glasses, changes between guests in the main method's mean activation over the host's own atom missed those in measured activation energies of diffusion by 105% of their size.", "known_errors": "Sites differ, and one guest's barriers in one host scatter by a median 60% of their mean. A missed path leaves a barrier too high. Twice as many bowed paths from another seed moved 48 barriers by a mean of 0.000 eV (0.0% of their mean size). Going from the one k-point to the mesh moved 1309 barriers of voids and vacancies by a mean of 0.05 eV (5% of their mean size), and a 3×3×3 mesh then moved 16 voids' barriers by a mean of 0.02 eV (1% of their mean size). VASP's r²SCAN, on the same structures, differed from 23 barriers by a mean of 0.005 eV (0.5% of their mean size). The test of a top's order left 13 voids' barriers unchanged, 12 of them in metallic glasses. Three more, in trial cells of nitrides, gave no comparison, as the repeat found a lower start. No larger cell was tried.", "the_host": {"cells": "3 periodic cells with no surface, chosen from four or five for a low energy and no strong Bragg peak, though so small a cell can be partly ordered or demixed. Learned potentials quenched them from the melt (NEP89, under 1 GPa, at about 7 and 8 K/ps; PET-MAD-S 1.6 at about 300 K/ps), with springs to keep hot anions from pairing. The learned PET-MAD-S 1.6 annealed each briefly and kept whichever of 400 or more local disturbances, swaps of unlike atoms among them, lowered it, and r²SCAN relaxed it to about zero stress. Such a glass can still settle further, and a deposited film can be more porous, less pure or crystalline.", "atoms_in_a_cell": {"B": 30, "N": 45, "Ti": 45}, "in_r²SCAN_without_spin": {"density_g_cm3": 4.27, "one_cell's_rough_bulk_modulus_GPa": 180, "states_at_the_Fermi_level_per_eV_and_atom": 0.31, "mean_Bader_charges_e": {"B": 0.27, "N": -1.88, "Ti": 1.7}}}, "over_the_hops": {"on_Ti_sites": {"barrier_eV": {"count": 4, "mean": {"r²SCAN": 1.2, "PBEsol": 1.24, "RPBE": 1.16}, "r²SCAN's_range": [0.56, 1.59], "r²SCAN's_standard_error": 0.24, "methods'_agreement_beyond_0.05_eV": {"on_each_member's_sign": {"agree": 4, "disagree": 0}, "on_each_pair's_order": {"agree": 5, "disagree": 0, "too_close_to_tell": 1}}}}}, "hops": [{"hop": 1, "cell": 1, "between_sites_of": "Ti", "barrier_eV": {"r²SCAN": 1.59, "PBEsol": 1.57, "RPBE": 1.51}, "end_over_start_eV": {"r²SCAN": -0.12, "PBEsol": -0.16, "RPBE": -0.03}, "vacancy's_formation_energy_with_no_guest_eV": {"PBEsol": 3.95, "RPBE": 3.15}, "log10_of_the_hop's_rate_per_s": {"100 °C": {"r²SCAN": -8.6, "PBEsol": -8.3, "RPBE": -7.4, "spread": 1.2}, "400 °C": {"r²SCAN": 1.3, "PBEsol": 1.4, "RPBE": 1.9, "spread": 0.6}}, "in_r²SCAN": {"at_the_start": {"neighbours": {"B": {"count": 2, "shortest_Å": 2.35, "mean_Å": 2.36}, "N": {"count": 4, "shortest_Å": 2.03, "mean_Å": 2.14}, "Ti": {"count": 7, "shortest_Å": 2.65, "mean_Å": 3.01}}, "charge_e": 1.68, "volume_Å³": 9.4, "moment_μB": 0.0, "atoms_near": "N -1.31 1.13 1.06; N -1.00 -1.61 0.93; N -0.71 1.58 -1.29; N 1.73 1.38 0.41; B 0.16 -1.01 -2.12; B 2.19 0.09 0.89; Ti 0.16 2.64 0.11; Ti -0.65 -2.73 -0.68; Ti -2.52 -0.41 1.39; Ti -1.77 0.31 -2.36; Ti 2.20 -1.78 -1.04; Ti 1.61 -1.53 2.40; Ti -2.50 2.22 -0.25"}, "at_the_top": {"neighbours": {"B": {"count": 3, "shortest_Å": 2.12, "mean_Å": 2.49}, "N": {"count": 4, "shortest_Å": 1.93, "mean_Å": 2.27}, "Ti": {"count": 8, "shortest_Å": 2.74, "mean_Å": 3.25}}, "charge_e": 1.72, "volume_Å³": 10.0, "moment_μB": 0.0, "atoms_near": "N -1.30 1.21 -0.77; B -0.55 -1.63 -1.24; N 1.27 0.95 1.42; N 2.05 -0.83 -0.93; B 1.66 -0.36 1.87; N -1.73 0.71 1.82; Ti -0.27 2.30 1.47; B -0.58 -0.60 -2.70; Ti -2.48 -0.34 -1.51; Ti 1.59 -2.46 -0.02; N 0.32 0.48 -3.02; Ti 1.46 -1.37 -2.74; Ti -1.22 -3.15 0.41; N 2.43 1.88 -1.55; Ti -2.91 1.75 0.56; B 0.15 -3.08 -1.58; N -1.86 -2.23 1.96; Ti 2.55 2.41 0.36"}, "moving_most_across_the_top": "the guest", "at_the_end": {"neighbours": {"B": {"count": 2, "shortest_Å": 2.29, "mean_Å": 2.33}, "N": {"count": 5, "shortest_Å": 2.01, "mean_Å": 2.13}, "Ti": {"count": 8, "shortest_Å": 2.83, "mean_Å": 3.03}}, "charge_e": 1.84, "volume_Å³": 8.4, "moment_μB": 0.0, "cell's_moment_μB": 0.5}, "jump_Å": 2.52, "neighbours_left_behind": 7, "other_atoms_that_moved_over_1_Å": [], "band": [[0.0, 0.0], [0.1, 0.17], [0.4, 0.6], [0.8, 1.13], [1.2, 1.67], [1.7, 1.4], [2.2, 0.53], [2.5, 0.06], [2.5, -0.03]], "moved_with_spin": false, "rise_in_the_cell's_pressure_from_start_to_top_GPa": 0.32, "estimated_change_at_a_relaxed_volume_eV": {"barrier": 0.0}}}, {"hop": 2, "cell": 2, "between_sites_of": "Ti", "barrier_eV": {"r²SCAN": 1.58, "PBEsol": 1.79, "RPBE": 1.52}, "end_over_start_eV": {"r²SCAN": -0.08, "PBEsol": 0.0, "RPBE": 0.01}, "vacancy's_formation_energy_with_no_guest_eV": {"r²SCAN": 2.52, "PBEsol": 2.88, "RPBE": 2.03}, "log10_of_the_hop's_rate_per_s": {"100 °C": {"r²SCAN": -8.5, "PBEsol": -11.3, "RPBE": -7.7, "spread": 3.6}, "400 °C": {"r²SCAN": 1.3, "PBEsol": -0.3, "RPBE": 1.7, "spread": 2.0}}, "in_r²SCAN": {"at_the_start": {"neighbours": {"B": {"count": 5, "shortest_Å": 2.3, "mean_Å": 2.53}, "N": {"count": 4, "shortest_Å": 2.02, "mean_Å": 2.07}, "Ti": {"count": 5, "shortest_Å": 3.05, "mean_Å": 3.23}}, "charge_e": 1.89, "volume_Å³": 8.9, "moment_μB": 0.0, "atoms_near": "N -0.33 -1.90 -0.60; N -0.80 0.82 -1.67; N -1.09 0.32 1.78; N 1.92 -0.09 0.95; B 1.99 1.14 0.13; B 0.49 0.35 -2.22; B 1.94 0.74 -1.50; B -0.35 1.52 2.24; B 1.01 2.56 0.33; N -0.04 2.66 1.35; Ti -1.46 -1.36 -2.31; Ti 1.40 -0.61 2.77; Ti -2.11 -1.29 2.01; Ti 1.52 -1.89 -2.10; N 0.52 -0.66 -3.28; B -0.25 -3.20 -1.30; Ti 0.25 2.74 -2.18; N 0.79 1.37 3.22"}, "at_the_top": {"neighbours": {"B": {"count": 4, "shortest_Å": 2.31, "mean_Å": 2.53}, "N": {"count": 3, "shortest_Å": 1.92, "mean_Å": 1.95}, "Ti": {"count": 3, "shortest_Å": 3.13, "mean_Å": 3.35}}, "charge_e": 1.79, "volume_Å³": 11.3, "moment_μB": 0.6, "cell's_moment_μB": 0.7, "moment's_size_in_each_method_μB": {"r²SCAN": 0.6, "PBEsol": 0.0, "RPBE": 0.0}, "atoms_near": "N 0.05 -0.11 -1.92; N -0.40 -0.76 1.75; N 0.70 1.45 1.14; B 0.47 0.39 2.23; B 1.89 1.35 0.15; B 2.71 -0.20 -0.04; B 1.30 -0.79 -2.30; Ti 1.15 1.62 -2.42; N -3.04 0.24 -0.74; N 2.04 2.47 -0.84; B 2.82 -0.48 -1.71; N 3.00 -1.25 0.86; Ti -1.26 -2.51 1.89; N 0.48 -3.27 -0.93; N 1.69 0.17 2.99; Ti -0.52 2.59 2.36; N -0.48 2.98 -1.88; B -2.49 1.62 2.02"}, "moving_most_across_the_top": "the guest", "at_the_end": {"neighbours": {"B": {"count": 2, "shortest_Å": 2.38, "mean_Å": 2.43}, "N": {"count": 5, "shortest_Å": 2.06, "mean_Å": 2.14}, "Ti": {"count": 6, "shortest_Å": 2.89, "mean_Å": 3.25}}, "charge_e": 1.91, "volume_Å³": 9.0, "moment_μB": 0.0}, "jump_Å": 2.78, "neighbours_left_behind": 9, "other_atoms_that_moved_over_1_Å": [], "band": [[0.0, 0.0], [0.4, 0.32], [0.9, 0.99], [1.5, 1.66], [2.0, 1.17], [2.3, 0.61], [2.6, 0.18], [2.8, -0.01]], "moved_with_spin": false, "rise_in_the_cell's_pressure_from_start_to_top_GPa": 0.67, "estimated_change_at_a_relaxed_volume_eV": {"barrier": -0.03}}}, {"hop": 3, "cell": 2, "between_sites_of": "Ti", "barrier_eV": {"r²SCAN": 0.56, "PBEsol": 0.5, "RPBE": 0.58}, "end_over_start_eV": {"r²SCAN": -0.54, "PBEsol": -0.6, "RPBE": -0.56}, "vacancy's_formation_energy_with_no_guest_eV": {"r²SCAN": 2.94, "PBEsol": 3.47, "RPBE": 2.65}, "log10_of_the_hop's_rate_per_s": {"100 °C": {"r²SCAN": 5.3, "PBEsol": 6.1, "RPBE": 5.1, "spread": 1.0}, "400 °C": {"r²SCAN": 8.9, "PBEsol": 9.4, "RPBE": 8.8, "spread": 0.6}}, "in_r²SCAN": {"at_the_start": {"neighbours": {"B": {"count": 3, "shortest_Å": 2.29, "mean_Å": 2.41}, "N": {"count": 5, "shortest_Å": 1.95, "mean_Å": 2.17}, "Ti": {"count": 7, "shortest_Å": 2.94, "mean_Å": 3.18}}, "charge_e": 1.82, "volume_Å³": 8.7, "moment_μB": 0.0, "atoms_near": "N -1.28 -1.34 0.60; N 1.09 0.08 1.70; N 0.25 -0.30 -2.13; N 0.76 1.91 -0.69; B -0.16 2.24 0.45; B -2.05 -0.25 1.25; B 2.27 -0.53 0.96; N 2.20 -1.30 -0.26; Ti -2.72 -0.66 -0.89; Ti 1.29 -1.87 -1.87; N -2.31 1.30 -1.32; Ti 2.27 1.83 0.93; Ti -2.41 1.83 0.62; N -1.89 0.41 2.52; Ti 1.63 1.30 -2.44; Ti -0.82 2.73 -1.83; N 0.19 -3.20 -1.16; N 0.59 3.12 1.37"}, "at_the_top": {"neighbours": {"B": {"count": 3, "shortest_Å": 2.4, "mean_Å": 2.65}, "N": {"count": 6, "shortest_Å": 1.92, "mean_Å": 2.23}, "Ti": {"count": 6, "shortest_Å": 2.69, "mean_Å": 3.2}}, "charge_e": 1.97, "volume_Å³": 8.7, "moment_μB": 0.0, "atoms_near": "N 0.03 -1.42 -1.28; N -1.86 0.24 0.56; N 2.01 0.22 -0.46; N 0.76 1.55 1.44; B 2.01 1.10 0.73; N -0.12 1.26 -2.18; Ti 1.35 0.05 -2.33; N 1.19 -1.32 2.03; B 0.81 -2.50 -0.67; B -2.16 1.52 1.06; B 1.25 -2.55 1.16; Ti -2.91 1.02 -1.08; Ti -1.65 -2.57 -1.19; Ti 2.98 -1.22 0.66; Ti 1.63 0.40 2.87; Ti -2.68 -1.14 1.67; B -1.55 -2.84 1.07; B -0.10 -3.41 0.60"}, "moving_most_across_the_top": "the guest", "at_the_end": {"neighbours": {"B": {"count": 5, "shortest_Å": 2.42, "mean_Å": 2.52}, "N": {"count": 5, "shortest_Å": 2.0, "mean_Å": 2.17}, "Ti": {"count": 6, "shortest_Å": 2.99, "mean_Å": 3.11}}, "charge_e": 1.88, "volume_Å³": 8.4, "moment_μB": 0.0}, "jump_Å": 2.46, "neighbours_left_behind": 10, "other_atoms_that_moved_over_1_Å": [], "band": [[0.0, 0.0], [0.3, 0.2], [0.8, 0.26], [1.1, 0.04], [1.6, 0.55], [2.0, -0.11], [2.3, -0.41], [2.5, -0.51]], "moved_with_spin": false, "rise_in_the_cell's_pressure_from_start_to_top_GPa": -0.1, "estimated_change_at_a_relaxed_volume_eV": {"barrier": 0.0}}}, {"hop": 4, "cell": 3, "between_sites_of": "Ti", "barrier_eV": {"r²SCAN": 1.06, "PBEsol": 1.11, "RPBE": 1.04}, "end_over_start_eV": {"r²SCAN": -0.61, "PBEsol": -0.6, "RPBE": -0.6}, "vacancy's_formation_energy_with_no_guest_eV": {"PBEsol": 3.96, "RPBE": 3.14}, "log10_of_the_hop's_rate_per_s": {"100 °C": {"r²SCAN": -1.4, "PBEsol": -2.0, "RPBE": -1.2, "spread": 0.8}, "400 °C": {"r²SCAN": 5.2, "PBEsol": 4.9, "RPBE": 5.4, "spread": 0.5}}, "in_r²SCAN": {"at_the_start": {"neighbours": {"B": {"count": 2, "shortest_Å": 2.38, "mean_Å": 2.41}, "N": {"count": 4, "shortest_Å": 1.86, "mean_Å": 1.98}, "Ti": {"count": 5, "shortest_Å": 2.79, "mean_Å": 3.01}}, "charge_e": 1.79, "volume_Å³": 8.9, "moment_μB": 0.0, "atoms_near": "N -0.78 -0.09 -1.69; N -1.42 0.31 1.31; N 1.54 -1.32 -0.28; N 1.50 1.40 -0.27; B -1.21 -1.05 1.77; B 0.38 2.36 -0.50; Ti 0.99 -1.22 -2.30; Ti 2.94 0.06 0.07; Ti -1.59 2.22 1.10; Ti 0.66 -2.78 0.90; B 1.55 -0.28 2.77; B -1.41 -0.75 -2.82; N 0.28 2.62 -1.95; N 0.08 3.27 0.66; Ti 1.96 2.40 1.38; N 2.63 0.50 2.13"}, "at_the_top": {"neighbours": {"B": {"count": 1, "shortest_Å": 2.16, "mean_Å": 2.16}, "N": {"count": 5, "shortest_Å": 1.93, "mean_Å": 2.2}, "Ti": {"count": 6, "shortest_Å": 2.77, "mean_Å": 3.18}}, "charge_e": 1.84, "volume_Å³": 9.1, "moment_μB": 0.0, "atoms_near": "N -0.55 0.56 -1.76; N 1.84 -0.71 -0.41; N -1.16 1.08 1.30; B -1.21 -0.27 1.77; N -0.49 -2.31 -0.29; N 1.70 1.98 -0.40; Ti 1.30 -0.44 -2.41; Ti 1.38 -2.33 1.01; B 0.50 -2.75 -1.29; B -1.11 -0.07 -2.93; B 0.73 3.01 -0.65; B 1.79 0.39 2.58; Ti -1.71 -2.37 1.24; Ti 3.18 0.72 -0.03; Ti -1.33 2.94 1.03; N 0.45 -2.29 -2.66; Ti 0.25 -1.26 3.34"}, "moving_most_across_the_top": "the guest", "at_the_end": {"neighbours": {"B": {"count": 3, "shortest_Å": 2.34, "mean_Å": 2.55}, "N": {"count": 5, "shortest_Å": 2.05, "mean_Å": 2.17}, "Ti": {"count": 7, "shortest_Å": 2.82, "mean_Å": 3.08}}, "charge_e": 1.8, "volume_Å³": 8.7, "moment_μB": 0.0}, "jump_Å": 2.55, "neighbours_left_behind": 7, "other_atoms_that_moved_over_1_Å": [], "band": [[0.0, 0.0], [0.2, 0.35], [0.8, 0.97], [1.1, 0.88], [1.3, 0.84], [1.5, 0.87], [1.9, 0.55], [2.4, -0.41], [2.5, -0.67]], "moved_with_spin": false, "rise_in_the_cell's_pressure_from_start_to_top_GPa": -0.42, "estimated_change_at_a_relaxed_volume_eV": {"barrier": 0.0}}}], "run_times": ["r²SCAN relaxations and elastic bands in our DFT code, for a hop into a vacancy, 4 runs (119 atoms): 24 to 37 s each on one H200.", "searches for lower electronic states, and single points in r²SCAN, PBEsol and RPBE, in our DFT code, 6 runs (119 to 120 atoms): 26 to 88 s each on one H200.", "r²SCAN relaxation of an element's crystal in our DFT code (2 atoms): 12 s on 8 vCPUs (AMD EPYC).", "PBEsol relaxation of an element's crystal in our DFT code (2 atoms): 8 s on 8 vCPUs (AMD EPYC).", "RPBE relaxation of an element's crystal in our DFT code (2 atoms): 8 s on 8 vCPUs (AMD EPYC).", "searches for lower electronic states, and single points in r²SCAN, PBEsol and RPBE, in our DFT code (120 atoms): 36 s on one H100."]}